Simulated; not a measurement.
{"formula": "Cu2CdSiTe2Se2", "space_group": "Fmm2", "property": "point defect", "of": {"defect": "Cd vacancy"}, "method": {"name": "HSE06 supercell at one k-point, with the atoms held where r²SCAN+rVV10 left them after a search in PBEsol, and corrected for its size", "program": "VASP 6.6.1, with our DFT code for the band gap and the permittivities, and pydefect 0.10.1 for the correction"}, "notes": ["Charges from +2 to −2 were calculated, in a supercell of 48 atoms whose images lie 11.0 Å apart. There, at one mean-value k-point, away from Γ, VASP relaxed eleven defect structures with PBEsol, and then, with r²SCAN+rVV10, the best at each charge that the defect held. A relaxation stops, often at its first step in the second functional, once it is predicted to gain under 4 meV more in the first or 8 meV in the second, and that gain is counted. One that runs out of steps may have up to 50 meV left. The size correction (after Kumagai and Oba) uses a static permittivity of 11.5 to 12.5 by axis.", "At a charge of 0 or above, the vacancy's holes can bond the anions around it in many ways. So further starting structures brought those anions together, or moved one towards the empty site. The most promising new structures, if any, were also relaxed in r²SCAN+rVV10, and count where it finds them clearly lower. A still lower one isn't ruled out.", "The remaining notes are on the crystal's structure and ground state.", "r²SCAN+rVV10 puts Cu's and Ag's filled d levels too high, so such a compound's gap is typically 0.6 to 1.1 eV too narrow, and can close."], "caution": "Some of these results are doubtful; see the notes after them.", "values": {"host_band_gap_eV": 1.18, "stable_charges": [0, -1, -2], "further_charges_may_be_stable": true, "transition_levels": [{"charges": "0/-1", "above_valence_band_eV": null, "below_conduction_band_eV": null}, {"charges": "-1/-2", "above_valence_band_eV": null, "below_conduction_band_eV": null}]}, "structure": {"cell": {"a": 8.347, "b": 8.419, "c": 11.27}, "sites": [["Cu", "8b", 0.25, 0.25, 0], ["Cd", "4a", 0, 0, 0.2271], ["Si", "4a", 0, 0, 0.7296], ["Te", "8c", 0, 0.2308, 0.8715], ["Se", "8d", 0.2215, 0, 0.6047]], "relaxed_in": "r²SCAN+rVV10", "starting_structure": "a calculated one from the Open Quantum Materials Database"}, "ground_state": {"method": "r²SCAN+rVV10", "program": "our DFT code", "energy_above_hull_meV_per_atom": 32, "magnetic_order": "none"}, "notes_on_the_results": {"notes": ["VASP then ran HSE06 on two of the defect's structures and on the perfect cell, with the atoms held. Those are the states that were stable in r²SCAN or might become so, and the hybrid hasn't tested any other charge. The valence-band top is the perfect cell's highest level, moved by r²SCAN's step from its k-point to the true top, and the gap of 1.2 eV is HSE06's by our DFT code. These values leave out spin–orbit coupling, which narrows the ground state's gap by 0.09 eV.", "A carrier is widely spread in the hybrid. In so small a cell its exchange with itself and the size correction then make its level too deep, so that isn't settled. In our tests such acceptors came out 0.15 to 0.35 eV deeper than measured.", "As the Fermi level rises through the gap, the defect's charge goes from 0 to −1, then −2. (0/−1) isn't settled: at a charge of 0, a further hole may well be held like the one before it, but this method can't show by how much. (−1/−2) isn't settled, and came out 0.39 eV above the valence-band top and 0.79 eV below the conduction-band bottom. It isn't known whether the defect can turn positive.", "Counting from the valence-band top, the study from r²SCAN+rVV10's energies, in the same gap, has (0/−1) shallow, about 0.044 eV from the valence-band top by a hydrogen-like model; (−1/−2) shallow, about 0.18 eV from the valence-band top by a hydrogen-like model.", "At a charge of −2, its 2 nearest Se (at first 2.70 Å away) move about 0.1 Å inwards, and its 2 nearest Te (at first 2.79 Å away) move about 0.35 Å inwards. At a charge of −1, with one unpaired electron, its 2 nearest Se (at first 2.70 Å away) move about 0.1 Å inwards, and its 2 nearest Te (at first 2.79 Å away) move about 0.35 Å inwards.", "At a charge of −1 a carrier has a wide orbital, which in so small a cell gains up to 0.11 eV too much by exchange with itself, so it may be bound that much less."], "on_the_method": {"known_error": "This sort of defect wasn't checked systematically, but donors' levels deeper than 0.1 eV were 0.3 eV from measured ones on average, and anion vacancies' 0.5 eV."}}, "run_times": {"this_property": ["Our DFT code, r²SCAN single point, 2 runs (8 atoms): 12 s (4×4×4 k-mesh) and 23 s (200 k-points) on 4 vCPUs (AMD EPYC).", "Our DFT code, r²SCAN single point with band energies, 4 runs (8 atoms): from 16 s (5×5×5 k-mesh, bands at 4 k-points) to 46 s (128 k-points, bands at 110 k-points) on 4 vCPUs (AMD EPYC), summing to 99 s.", "Our DFT code, HSE06 single point with band energies (8 atoms, 75 k-points, bands at 1 k-point): 63 s on 16 vCPUs (AMD EPYC).", "Our DFT code, r²SCAN DFPT Γ-point phonons, permittivity and Born charges with their ground state (8 atoms, 200 k-points, further k-points of its own for the field's response): 97 s on 16 vCPUs (AMD EPYC).", "pydefect, finite-size charge corrections, 8 runs: 2 to 3 s each on 4 vCPUs, summing to 19 s.", "Its runs, timed or not, include those on the perfect crystal, and the semilocal search for the defect's structures."]}}